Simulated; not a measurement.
{"formula": "Cs2AgMnSe4", "space_group": "Fddd", "property": "relaxed structure and formation energy", "method": {"name": "r²SCAN+rVV10", "program": "dft"}, "notes": ["A learned potential took the relaxation's first steps, and DFT finished it. No distortion of lower symmetry was looked for, except any that an order of spins or orbitals brings, so the crystal may be unstable against one.", "The hull is built from a list of measured and predicted phases of these elements, in the same method. Most of those were relaxed by a learned potential and then loosely by DFT, which in a few left the potential's cell as it was.", "In our tests the cohesive energies of 22 transition metals missed by 0.4 eV per atom on average, and a compound carries its elements' errors in proportion.", "The formation energy is relative to bcc Cs, fcc Ag, antiferromagnetic δ-Mn (lower in r²SCAN+rVV10 than its usual form) and trigonal Se.", "Our list of phases has no other structure of this formula, so none was compared.", "r²SCAN+rVV10 can give a metal moments that are too large, or that the real one lacks, and can choose the wrong order."], "caution": "Some of these results are doubtful; see the notes after them.", "values": {"formation_energy_eV_per_atom": -0.815, "energy_above_hull_meV_per_atom": 103, "cohesive_energy_eV_per_atom": 3.19, "band_gap_eV": 0.0, "states_at_fermi_level_per_eV_per_atom": 0.09, "unenhanced_sommerfeld_coefficient_mJ_per_K2_per_mol_of_atoms": 0.21, "density_g_per_cm3": 4.83, "volume_Å3_per_atom": 32.0, "magnetic_order": "ferromagnetic", "kind_of_order_is_decided_in_this_method": true, "net_moment_μB_per_formula_unit": 2.0, "dimensions_of_bonding": 3, "is_polar": false, "nearest_neighbours_Å": {"Mn–Se": 2.29, "Ag–Se": 2.6, "Cs–Se": 3.55}, "neighbours": {"Cs": "8 Se at 3.55 to 3.95 Å", "Ag": "4 Se at 2.60 Å and 2 Mn at 3.04 Å [AgSe₄ tetrahedron, angles 94 to 119°]", "Mn": "4 Se at 2.29 Å and 2 Ag at 3.04 Å [MnSe₄ tetrahedron]", "Se": "1 Mn at 2.29 Å, 1 Ag at 2.60 Å (Mn–Se–Ag 77°) and 4 Cs at 3.55 to 3.95 Å"}, "lowest_mixture_of_other_formulas": [{"formula": "Cs2Mn3Se4", "space_group": "Ibam", "share_of_atoms": 0.375, "formation_energy_eV_per_atom": -1.233, "structure_is_from": "the Materials Project"}, {"formula": "CsAg3Se2", "space_group": "C2/m", "share_of_atoms": 0.25, "formation_energy_eV_per_atom": -0.534, "structure_is_from": "the Materials Project"}, {"formula": "Cs2Se5", "space_group": "P2_12_12_1", "share_of_atoms": 0.219, "formation_energy_eV_per_atom": -0.75, "structure_is_from": "the Materials Project"}, {"formula": "Cs2Se3", "space_group": "Cmc2_1", "share_of_atoms": 0.156, "formation_energy_eV_per_atom": -1.013, "structure_is_from": "the Materials Project"}], "energy_above_that_mixture_meV_per_atom": 103}, "structure": {"origin_choice": 2, "cell": {"a": 6.081, "b": 13.935, "c": 24.163}, "sites": [["Cs", "16g", 0.125, 0.125, 0.3044], ["Ag", "8a", 0.125, 0.125, 0.125], ["Mn", "8b", 0.125, 0.125, 0.625], ["Se", "32h", 0.0841, 0.2803, 0.8184]], "relaxed_in": "r²SCAN+rVV10", "before_relaxation": {"source": "a calculated one from the Alexandria database", "space_group": "Fddd", "origin_choice": 2, "cell": {"a": 6.13, "b": 14.581, "c": 24.7}, "sites": [["Cs", "16g", 0.125, 0.125, 0.3048], ["Ag", "8a", 0.125, 0.125, 0.125], ["Mn", "8b", 0.125, 0.125, 0.625], ["Se", "32h", 0.0799, 0.283, 0.8197]]}}, "notes_on_the_results": {"notes": ["The states at the Fermi level are averaged over about 0.1 eV. Its bands overlap so little that this average may be what gives it most of them, so they and the Sommerfeld coefficient are only rough.", "Through its 4 Se, Ag shares edges with 2 Mn. Through its 4 Se, Mn shares edges with 2 Ag. That count leaves out Cs.", "The gap depends on the magnetic order: on the k-points of the final runs in r²SCAN+rVV10, an order with opposed spins at +6.1 meV per Mn has a gap of about 0.3 eV, where the given order has none.", "It has no gap, as the valence and conduction bands overlap, by at least 0.05 eV.", "Its bands, in r²SCAN+rVV10, touch or overlap only slightly, and that functional can close a real gap."], "on_the_method": {"known_error": "On compounds with a large volume per atom in our tests, it missed measured formation enthalpies by 0.06 eV per atom and volumes by 1.7% on average. Its competing phases and elements may have used any of our builds. Put on one zero, their energies agreed within 0.13 meV per atom in nine of ten, but about one magnetic run in fifty ended in another state."}}, "run_times": {"relaxation_and_ground_state": ["The learned potential PET-OMat, first guess at the structure, which DFT may not use (16 atoms): 14 s on 4 vCPUs (AMD EPYC).", "r²SCAN+rVV10 single point (16 atoms, 20 k-points, spin-polarised): 42 s on 4 vCPUs (Intel Xeon).", "r²SCAN+rVV10 single point, 18 runs: from 10 s (16 atoms, 81 k-points, light settings) to 1.8 min (32 atoms, 120 k-points, spin-polarised) on 16 vCPUs (Intel Xeon), summing to 18 min.", "r²SCAN+rVV10 relaxation, 2 runs (16 atoms, spin-polarised): 31 s (40 k-points, 6 steps) and 51 s (80 k-points, 3 steps) on 16 vCPUs (Intel Xeon).", "r²SCAN+rVV10 single point with band energies, 5 runs (16 atoms, 240 k-points, spin-polarised): from 59 s (bands at 11 k-points) to 2.0 min (bands at 130 k-points) on 16 vCPUs (Intel Xeon), summing to 6.3 min.", "Together these used 6.9 vCPU-hours."]}}